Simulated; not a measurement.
{"formula": "Sr3Ru2O7", "space_group": "I4/mmm", "property": "surface energy and work function", "of": {"face": "(1 0 1)", "terminations": ["Sr, with O at 0.37 Å, Sr at 0.71 Å and O at 1.18 Å beneath it as cut", "O, with Sr at 0.34 Å and O at 0.80 Å beneath it as cut"]}, "method": {"name": "r²SCAN on a slab", "program": "dft", "known_error": "In our r²SCAN tests on four faces of Fe and Ni, work functions were 0.25 to 1.0 eV too low, and Fe's mean surface energy matched measurement; other magnets' are untested."}, "notes": ["The slab was started in the crystal's magnetic order, and no other was tried at the face.", "The surface stress is rough: in our test on one face of a metal, it went from 0.8 to 1.9 N/m with the mesh and the thickness.", "The moments are sizes, for each element's outermost atoms, however deep those lie. Each is within a sphere whose radius is about 0.4 of its atom's shortest bond, so a change in that bond at the face changes the value by that alone.", "The cut breaks 29.5 Sr–O (2.65 to 2.80 Å) and 4.9 Ru–O (1.97 Å) bonds per nm², for the two new faces together.", "The slab's two sides differ, so its energy and stress are their means, and any pair of numbers is in the order of the terminations.", "The slab is bare and stoichiometric. A learned potential (PET-OMat) chose its cut and starting positions, from which r²SCAN relaxed it, with its middle held. A reconstruction may have been missed, and no other thickness was tried.", "The remaining notes are on the crystal's structure and ground state.", "A real form can lie above another if it is made at high pressure or temperature. DFT can also misrank two forms, as r²SCAN puts rutile above anatase, and hcp Co above bcc.", "Without a U, r²SCAN can turn an insulating oxide or halide with moments into a metal.", "r²SCAN can give a metal moments that are too large, or that the real one lacks, and can choose the wrong order."], "caution": "The crystal's structure or ground state is in some doubt; see the notes after the results.", "values": {"mean_surface_energy_J_per_m2": 1.21, "work_function_eV": [1.99, 4.1], "mean_tensile_surface_stress_averaged_over_directions_N_per_m": 1.6, "outer_atoms_move_out_from_slab_middle_A": [{"Sr": -0.32}, {"O": -0.08}], "moment_within_spheres_of_topmost_atoms_μB": [{"Ru": 1.6}, {"Ru": 1.89}], "their_moment_within_spheres_in_the_crystal_μB": [{"Ru": 1.14}, {"Ru": 1.14}]}, "structure": {"cell": {"a": 3.942, "c": 20.277}, "sites": [["Sr", "2a", 0, 0, 0], ["Sr", "4e", 0, 0, 0.1837], ["Ru", "4e", 0, 0, 0.4024], ["O", "2b", 0, 0, 0.5], ["O", "4e", 0, 0, 0.3043], ["O", "8g", 0, 0.5, 0.0964]], "relaxed_in": "r²SCAN", "starting_structure": "a calculated one from the Materials Project", "slab": {"atoms": 36, "thickness_A": 11.6, "surface_cell": {"a": 3.94, "b": 10.51, "gamma": 100.8}}}, "ground_state": {"method": "r²SCAN", "program": "dft", "energy_above_hull_meV_per_atom": 6, "magnetic_order": "ferromagnetic", "kind_of_order_is_decided_in_this_method": false}, "notes_on_the_results": {"notes": ["Another cut of this face gives 1.1 J/m².", "The remaining notes are on the crystal's structure and ground state.", "The crystal lies 6 meV per atom above another structure of this formula, one from the Materials Project in space group Ccce.", "The magnetic order is undecided, since the lowest states are too close to rank with confidence.", "The ground state leaves out spin–orbit coupling, which is strong on Ru, and can change or remove the moments, and with them the order and any gap."]}, "run_times": {"this_property": ["The learned potential PET-OMat, first guess at the structure, which DFT may not use (12 atoms): 6 s on 4 vCPUs (AMD EPYC).", "The learned potential PET-OMat, screening and relaxations of candidate slabs, 4 runs: from 92 s (at most 96 atoms, 1 face) to 5.1 min (at most 96 atoms, 13 faces) on 16 vCPUs, summing to 11 min.", "r²SCAN relaxation in a fixed cell, 4 runs (spin-polarised, cell with vacuum): from 77 s (24 atoms, 100 k-points, 5 steps) to 1.8 h (96 atoms, 20 k-points, 8 steps) on 16 vCPUs (AMD EPYC), summing to 3.2 h.", "r²SCAN relaxation in a fixed cell (36 atoms, 40 k-points, spin-polarised, cell with vacuum, 8 steps): 37 min on 32 vCPUs (AMD EPYC).", "r²SCAN single point, 8 runs (spin-polarised): from 48 s (12 atoms, 1,372 k-points) to 14 min (48 atoms, 70 k-points, cell with vacuum) on 16 vCPUs (AMD EPYC), summing to 34 min.", "r²SCAN single point, 2 runs (42 k-points, spin-polarised, cell with vacuum): 7.1 min (72 atoms) and 11 min (96 atoms) on 32 vCPUs (AMD EPYC).", "r²SCAN relaxation in a fixed cell, with its SCF unconverged (36 atoms, 40 k-points, spin-polarised, cell with vacuum, 1 step): 23 min on 16 vCPUs (AMD EPYC).", "Together these used 98 vCPU-hours.", "These runs were for 5 cuts of its faces together."]}}